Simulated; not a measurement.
{"formula": "Bi3ScO6", "space_group": "R-3", "property": "point defect", "of": {"defect": "Zr on Sc's site", "site": ["Sc", "3b", 0, 0, 0.5]}, "method": {"name": "HSE06 supercell at one k-point, with the atoms held where r²SCAN left them after a search in PBEsol, and corrected for its size", "program": "VASP 6.6.1, with our DFT code for the band gap and the permittivities, and pydefect 0.10.1 for the correction"}, "notes": ["Charges from +1 to −1 were calculated, in a supercell of 60 atoms whose images lie 10.2 Å apart. There, at one mean-value k-point, away from Γ, VASP relaxed eleven defect structures with PBEsol, and then, with r²SCAN, the best at each charge that the defect held. A relaxation stops, often at its first step in the second functional, once it is predicted to gain under 4 meV more in the first or 8 meV in the second, and that gain is counted. One that runs out of steps may have up to 50 meV left. The size correction (after Kumagai and Oba) uses a static permittivity of 19 to 36 by axis. Of two sites it is on the one that is lowest at a charge of +1, by 0.36 eV in PBEsol. Its other charges were started only there, and on another site its levels may differ.", "Only the nearest neighbours are listed, so longer bonds may be left out.", "In such a compound of Bi, HSE06's gap may be too wide as well as too narrow, and the levels' depths err with it.", "The remaining notes are on the crystal's structure and ground state.", "With spin–orbit coupling a gap in r²SCAN is usually too narrow, so it needn't be nearer the real one than the gap without."], "caution": "Some of these results are doubtful; see the notes after them.", "structure": {"cell": {"a": 10.219, "c": 10.647}, "sites": [["Bi", "18f", 0.0488, 0.2577, 0.2023], ["Sc", "3a", 0, 0, 0], ["Sc", "3b", 0, 0, 0.5], ["O", "18f", 0.0213, 0.1723, 0.8767], ["O", "18f", 0.0533, 0.1965, 0.3928]], "relaxed_in": "r²SCAN", "starting_structure": "a calculated one from the Alexandria database"}, "values": {"host_band_gap_eV": 3.46, "stable_charges": null, "transition_levels": [{"charges": "+1/-1", "above_valence_band_eV": null, "below_conduction_band_eV": null}]}, "ground_state": {"method": "r²SCAN", "program": "our DFT code", "energy_above_hull_meV_per_atom": 59, "magnetic_order": "none"}, "notes_on_the_results": {"notes": ["VASP then ran HSE06 on three of the defect's structures and on the perfect cell, with the atoms held. Those are the states that were stable in r²SCAN or might become so, with any other spin that lay lowest in PBEsol but that neither of the two could hold, and the hybrid hasn't tested any other charge. The valence-band top is the perfect cell's highest level, moved by r²SCAN's step from its k-point to the true top, and the gap of 3.5 eV is HSE06's by our DFT code. These values leave out spin–orbit coupling, which narrows the ground state's gap by 0.24 eV.", "The study in r²SCAN has these doubts. At a charge of −1, but for the move of the conduction-band bottom to HSE06's, electrons are bound hardly more deeply than in the perfect crystal, if at all, and may lie on the host. So that charge isn't counted. Whether a charge more negative than +1 is stable isn't known, since that turns on an energy that this method can't give. The hybrid ran only on its structures, so a level beside a charge of −1 isn't settled here either.", "As the Fermi level rises through the gap, the defect's charge seems to go from +1 to −1. (+1/−1) isn't settled, and came out 2.93 eV above the valence-band top and 0.53 eV below the conduction-band bottom. It takes more than one electron at once (negative U), and there the charge 0 lies 0.37 eV higher.", "Counting from the valence-band top, the study from r²SCAN's energies, in the same gap, has (+1/−1) at 2.88 eV. Not all of that study's levels are settled.", "At a charge of +1, it has 6 O at 2.11 Å, where Sc had 6 O at 2.13 Å. At a charge of −1, it has 6 O at 2.07 to 2.16 Å, where Sc had 6 O at 2.13 Å, and one O atom has moved 0.8 Å off its site.", "Where Zr has a partly filled d or f shell, its levels are less sure, since its structures and spins come from semilocal functionals, and a hybrid too can misplace such a shell. At a charge of −1 the extra electrons spread widely from each of the search's usual starting structures that settled in PBEsol, whose conduction band lies too low. So three distorted starting structures were relaxed again at a k-point where that band lies 0.15 eV higher. The lowest structure that kept those electrons localised was relaxed in r²SCAN at the usual k-point, and kept them there too.", "The remaining notes are on the crystal's structure and ground state.", "Without spin–orbit coupling, a wide gap in r²SCAN of an oxide of Bi is typically within about 10% of the measured edge of absorption."], "on_the_method": {"known_error": "Twenty donors' levels were 0.13 eV from measured ones on average, but the eight deeper than 0.1 eV were 0.3 off and the worst 1.2."}}, "run_times": {"this_property": ["Our DFT code, r²SCAN single point (20 atoms, 54 k-points): 15 s on 4 vCPUs (Intel Xeon 6975P-C).", "Our DFT code, HSE06 single point with band energies (20 atoms, 54 k-points, bands at 1 k-point): 1.8 min on 16 vCPUs (AMD EPYC).", "Our DFT code, r²SCAN single point with band energies (20 atoms, 81 k-points, bands at 4 k-points): 17 s on 4 vCPUs (AMD EPYC).", "Our DFT code, r²SCAN DFPT Γ-point phonons, permittivity and Born charges with their ground state (20 atoms, 54 k-points, further k-points of its own for the field's response): 67 s on 16 vCPUs (AMD EPYC).", "pydefect, finite-size charge corrections, 19 runs: 2 to 3 s each on 4 vCPUs, summing to 50 s.", "Its runs, timed or not, include those on the perfect crystal, and the semilocal search for the defect's structures."]}}